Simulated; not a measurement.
{"formula": "C3H9AsN6O4", "space_group": "P-1", "property": "electric field gradients and quadrupole couplings", "method": {"name": "r²SCAN+rVV10", "program": "dft", "known_error": "In our tests on 74 crystals, 83 quadrupole couplings of various elements lay typically 10% from the measured ones, and within 25% four times in five, though small ones can be far off."}, "notes": ["The gradients are for atoms at rest. Vzz is the tensor's principal value of largest size. A coupling is the size of eQVzz/h, for the isotope's tabulated quadrupole moment Q (Stone, IAEA, INDC(NDS)-0833, 2021). A site's number counts its element's sites in the structure's order.", "Our tests had no ²H, and no ¹⁴N in a molecule. Where water or a CH₃, NH₃ or NH₄ group turns, a measured coupling is an average, and can be far smaller.", "The remaining notes are on the crystal's structure and ground state.", "In a crystal of molecules, the gap in r²SCAN+rVV10 was typically 35 to 45% narrower than by G₀W₀ in our tests."], "caution": "Some of these results are doubtful; see the notes after them.", "structure": {"cell": {"a": 4.651, "b": 9.163, "c": 10.312, "alpha": 82.2, "beta": 87.79, "gamma": 82}, "sites": [["C", "2i", 0.0785, 0.3313, 0.3769], ["C", "2i", 0.057, 0.8699, 0.7152], ["C", "2i", 0.2353, 0.8148, 0.5167], ["H", "2i", -0.0608, 0.9049, 0.9018], ["H", "2i", 0.1884, 0.5244, 0.4248], ["H", "2i", 0.1521, 0.7463, 0.127], ["H", "2i", 0.1469, 0.0316, 0.8192], ["H", "2i", 0.2473, 0.2673, 0.2009], ["H", "2i", 0.3083, 0.4804, 0.2739], ["H", "2i", 0.2994, 0.5672, 0.8897], ["H", "2i", 0.3949, 0.7905, 0.3342], ["H", "2i", 0.4805, 0.0666, 0.5942], ["As", "2i", 0.3662, 0.3188, 0.9367], ["O", "2i", 0.1451, 0.1925, 0.9306], ["O", "2i", 0.1847, 0.4871, 0.8699], ["O", "2i", 0.345, 0.708, 0.1724], ["O", "2i", 0.4874, 0.3212, 0.0862], ["N", "2i", 0.105, 0.2437, 0.2795], ["N", "2i", 0.0276, 0.948, 0.815], ["N", "2i", 0.0892, 0.6967, 0.5187], ["N", "2i", 0.2334, 0.4439, 0.3642], ["N", "2i", 0.2303, 0.9018, 0.6132], ["N", "2i", 0.4021, 0.8464, 0.4123]], "relaxed_in": "r²SCAN+rVV10", "starting_structure": "a calculated one from the Materials Cloud three-dimensional crystals database, as copied in the data set Massive Atomic Diversity"}, "values": {"sites": {"C1": {"Vzz_1e21_V_per_m2": 2.67, "asymmetry": 0.72}, "C2": {"Vzz_1e21_V_per_m2": 2.57, "asymmetry": 0.73}, "C3": {"Vzz_1e21_V_per_m2": 2.93, "asymmetry": 0.17}, "H1": {"Vzz_1e21_V_per_m2": 3.01, "asymmetry": 0.22, "isotope": "2H", "quadrupole_coupling_size_MHz": 0.208, "highest_NQR_line_MHz": 0.167}, "H2": {"Vzz_1e21_V_per_m2": 2.92, "asymmetry": 0.2, "isotope": "2H", "quadrupole_coupling_size_MHz": 0.202, "highest_NQR_line_MHz": 0.162}, "H3": {"Vzz_1e21_V_per_m2": 2.12, "asymmetry": 0.13, "isotope": "2H", "quadrupole_coupling_size_MHz": 0.146, "highest_NQR_line_MHz": 0.114}, "H4": {"Vzz_1e21_V_per_m2": 3.43, "asymmetry": 0.15, "isotope": "2H", "quadrupole_coupling_size_MHz": 0.237, "highest_NQR_line_MHz": 0.187}, "H5": {"Vzz_1e21_V_per_m2": 2.23, "asymmetry": 0.28, "isotope": "2H", "quadrupole_coupling_size_MHz": 0.154, "highest_NQR_line_MHz": 0.126}, "H6": {"Vzz_1e21_V_per_m2": 3.57, "asymmetry": 0.16, "isotope": "2H", "quadrupole_coupling_size_MHz": 0.247, "highest_NQR_line_MHz": 0.195}, "H7": {"Vzz_1e21_V_per_m2": 2.4, "asymmetry": 0.16, "isotope": "2H", "quadrupole_coupling_size_MHz": 0.166, "highest_NQR_line_MHz": 0.131}, "H8": {"Vzz_1e21_V_per_m2": 3.29, "asymmetry": 0.18, "isotope": "2H", "quadrupole_coupling_size_MHz": 0.228, "highest_NQR_line_MHz": 0.181}, "H9": {"Vzz_1e21_V_per_m2": 3.03, "asymmetry": 0.2, "isotope": "2H", "quadrupole_coupling_size_MHz": 0.209, "highest_NQR_line_MHz": 0.167}, "As": {"Vzz_1e21_V_per_m2": -7.47, "asymmetry": 0.79, "Vzz_axis": "at 24° to its shortest bond (to O)", "isotope": "75As", "quadrupole_coupling_size_MHz": 56.2, "highest_NQR_line_MHz": 30.9}, "O1": {"Vzz_1e21_V_per_m2": 13.0, "asymmetry": 0.12, "isotope": "17O", "quadrupole_coupling_size_MHz": 8.02, "highest_NQR_line_MHz": 2.4}, "O2": {"Vzz_1e21_V_per_m2": -12.4, "asymmetry": 0.97, "isotope": "17O", "quadrupole_coupling_size_MHz": 7.67, "highest_NQR_line_MHz": 2.04}, "O3": {"Vzz_1e21_V_per_m2": 11.9, "asymmetry": 0.92, "isotope": "17O", "quadrupole_coupling_size_MHz": 7.37, "highest_NQR_line_MHz": 1.97}, "O4": {"Vzz_1e21_V_per_m2": 13.2, "asymmetry": 0.23, "isotope": "17O", "quadrupole_coupling_size_MHz": 8.19, "highest_NQR_line_MHz": 2.43}, "N1": {"Vzz_1e21_V_per_m2": -6.54, "asymmetry": 0.51, "isotope": "14N", "quadrupole_coupling_size_MHz": 3.23, "highest_NQR_line_MHz": 2.83}, "N2": {"Vzz_1e21_V_per_m2": -7.21, "asymmetry": 0.39, "isotope": "14N", "quadrupole_coupling_size_MHz": 3.56, "highest_NQR_line_MHz": 3.02}, "N3": {"Vzz_1e21_V_per_m2": 6.01, "asymmetry": 0.82, "isotope": "14N", "quadrupole_coupling_size_MHz": 2.97, "highest_NQR_line_MHz": 2.84}, "N4": {"Vzz_1e21_V_per_m2": -7.09, "asymmetry": 0.42, "isotope": "14N", "quadrupole_coupling_size_MHz": 3.5, "highest_NQR_line_MHz": 2.99}, "N5": {"Vzz_1e21_V_per_m2": 6.05, "asymmetry": 0.77, "isotope": "14N", "quadrupole_coupling_size_MHz": 2.99, "highest_NQR_line_MHz": 2.82}, "N6": {"Vzz_1e21_V_per_m2": -6.62, "asymmetry": 0.38, "isotope": "14N", "quadrupole_coupling_size_MHz": 3.27, "highest_NQR_line_MHz": 2.77}}}, "ground_state": {"method": "r²SCAN+rVV10", "program": "dft", "energy_above_hull_meV_per_atom": 53, "magnetic_order": "none"}, "notes_on_the_results": {"notes": ["By Löwdin's projections, As's p orbital along the axis of Vzz holds 0.65 electrons, and the two across it 0.66 each on average. These counts move charge from anions to cations, so they compare only between sites with like neighbours, and to about 0.03 electron. In our tests an imbalance of under 0.2 electron followed the gradient poorly.", "Where the asymmetry is near 1, Vzz's sign and axis say little.", "The remaining notes are on the crystal's structure and ground state.", "The crystal's relaxation moved far from the starting structure."]}, "run_times": {"this_property": ["r²SCAN+rVV10 single point with electric field gradients (46 atoms, 96 k-points): 22 s on 16 vCPUs (AMD EPYC).", "r²SCAN+rVV10 single point (46 atoms, 96 k-points): 29 s on 16 vCPUs (AMD EPYC).", "Together these used 14 vCPU-minutes."]}}